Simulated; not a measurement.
{"formula": "BaMg2Ga2N4", "space_group": "Cm", "property": "Raman spectrum", "method": {"name": "harmonic modes at Γ, from force constants, Born charges and Raman tensors by perturbation theory in r²SCAN, with Placzek's formula for a powder's areas at 532 nm and 300 K, off resonance", "program": "The DFT code, with our own scripts for the modes, their symmetries and their areas", "known_error": "In our tests on 40 insulators, half of 110 measured Raman lines were met within 1.4%, and nine in ten within 7%; the line of largest area was the one that is measured strongest in 8 of 10 crystals (whose spectra we took from memory), and no efficiency was set against a measured one."}, "notes": ["Strongest means of largest area. Widths aren't calculated, and a narrow line may stand taller.", "Only a few kinds of bond are examined in naming a mode's motion, so it may also stretch others.", "Stability away from Γ wasn't calculated.", "The remaining notes are on the crystal's structure and ground state.", "The gap in r²SCAN is typically 20 to 30% too narrow, by our tests."], "caution": "Some of these results are doubtful; see the notes after them.", "structure": {"cell": {"a": 11.835, "b": 3.412, "c": 8.397, "beta": 134.81}, "sites": [["Ba", "2a", 0, 0, 0], ["Mg", "2a", 0.1766, 0, 0.5504], ["Mg", "2a", 0.636, 0, 0.8142], ["Ga", "2a", 0.3692, 0, 0.1799], ["Ga", "2a", 0.813, 0, 0.4547], ["N", "2a", 0.2498, 0, 0.8574], ["N", "2a", 0.3962, 0, 0.6272], ["N", "2a", 0.5958, 0, 0.3595], ["N", "2a", 0.7859, 0, 0.1969]], "relaxed_in": "r²SCAN", "starting_structure": "a calculated one, made by putting other elements into a structure from the Materials Project or the Crystallography Open Database and relaxing it with the learned potential PET-OMat"}, "values": {"lines_allowed_by_symmetry": 24, "strongest_line_cm-1": 210, "strongest_line_percent_of_area": 9, "strongest_line_efficiency_1e-9_per_cm_per_sr": 61, "total_efficiency_1e-9_per_cm_per_sr": 660, "lines": [{"frequency_cm-1": 89, "symmetry": "A″", "area_percent_of_strongest": 44, "kinetic_energy_and_motion": "Ba 64%, Ga 23%"}, {"frequency_cm-1": 116, "symmetry": "A′", "area_percent_of_strongest": 12, "kinetic_energy_and_motion": "Ba 57%, Ga 24%"}, {"frequency_cm-1": 120, "symmetry": "A′", "area_percent_of_strongest": 28, "kinetic_energy_and_motion": "Ba 56%, Ga 31%"}, {"frequency_cm-1": 169, "symmetry": "A″", "area_percent_of_strongest": 19, "kinetic_energy_and_motion": "Ga 87%"}, {"frequency_cm-1": 178, "symmetry": "A′", "area_percent_of_strongest": 40, "kinetic_energy_and_motion": "Ga 49%, N 29%, Mg 22%"}, {"frequency_cm-1": 210, "symmetry": "A′", "area_percent_of_strongest": 100, "kinetic_energy_and_motion": "Ga 62%, Mg 30%"}, {"frequency_cm-1": 235, "symmetry": "A′", "area_percent_of_strongest": 57, "kinetic_energy_and_motion": "Mg 41%, Ga 31%, N 23%"}, {"frequency_cm-1": 237, "symmetry": "A″", "area_percent_of_strongest": 34, "kinetic_energy_and_motion": "Mg 47%, Ga 29%, N 24%"}, {"frequency_cm-1": 257, "symmetry": "A″", "area_percent_of_strongest": 2, "kinetic_energy_and_motion": "Mg 62%, N 32%"}, {"frequency_cm-1": 281, "symmetry": "A′", "area_percent_of_strongest": 69, "kinetic_energy_and_motion": "Ga 48%, N 29%, Mg 20%"}, {"frequency_cm-1": 292, "symmetry": "A′", "area_percent_of_strongest": 43, "kinetic_energy_and_motion": "Mg 52%, N 35%"}, {"frequency_cm-1": 311, "symmetry": "A′", "area_percent_of_strongest": 42, "kinetic_energy_and_motion": "Mg 68%, N 23%"}, {"frequency_cm-1": 380, "symmetry": "A′", "area_percent_of_strongest": 56, "kinetic_energy_and_motion": "N 52%, Ga 36%"}, {"frequency_cm-1": 434, "symmetry": "A′", "area_percent_of_strongest": 67, "kinetic_energy_and_motion": "N 71%, Mg 18%"}, {"frequency_cm-1": 459, "symmetry": "A″", "area_percent_of_strongest": 31, "kinetic_energy_and_motion": "N 88%; stretches Ga–N"}, {"frequency_cm-1": 460, "symmetry": "A′", "area_percent_of_strongest": 64, "kinetic_energy_and_motion": "N 56%, Mg 43%; stretches Mg–N"}, {"frequency_cm-1": 490, "symmetry": "A′", "area_percent_of_strongest": 57, "kinetic_energy_and_motion": "N 72%, Mg 26%; stretches Mg–N"}, {"frequency_cm-1": 501, "symmetry": "A″", "area_percent_of_strongest": 55, "kinetic_energy_and_motion": "N 89%; stretches Ga–N"}, {"frequency_cm-1": 540, "symmetry": "A″", "area_percent_of_strongest": 54, "kinetic_energy_and_motion": "N 66%, Mg 33%; stretches Mg–N"}, {"frequency_cm-1": 555, "symmetry": "A′", "area_percent_of_strongest": 23, "kinetic_energy_and_motion": "N 81%, Mg 16%; stretches Mg–N"}, {"frequency_cm-1": 568, "symmetry": "A″", "area_percent_of_strongest": 67, "kinetic_energy_and_motion": "N 68%, Mg 32%; stretches Mg–N"}, {"frequency_cm-1": 576, "symmetry": "A′", "area_percent_of_strongest": 63, "kinetic_energy_and_motion": "N 92%; stretches Ga–N"}, {"frequency_cm-1": 622, "symmetry": "A′", "area_percent_of_strongest": 22, "kinetic_energy_and_motion": "N 90%; stretches Ga–N and Mg–N"}, {"frequency_cm-1": 686, "symmetry": "A′", "area_percent_of_strongest": 30, "kinetic_energy_and_motion": "N 95%; stretches Ga–N"}], "optical_modes_by_where_symmetry_allows_them": {"Raman and infrared": "16A′ + 8A″"}, "mean_electronic_permittivity": 5.79}, "ground_state": {"method": "r²SCAN", "program": "dft", "energy_above_hull_meV_per_atom": 0, "magnetic_order": "none"}, "notes_on_the_results": {"notes": ["The line at 281 cm⁻¹ is 69% as strong as the strongest, so the calculation's error could make them change places.", "In the vibration at 210 cm⁻¹, with the largest move of an atom taken as 0.1 Å, the first-order changes of length include −0.02 to +0.07 Å for Ga–N (1.94 to 2.09 Å long, and changing most at 2.09), −0.02 to +0.10 Å for Mg–N (2.04 to 2.33 Å long, and changing most at 2.33) and −0.02 to +0.03 Å for Ba–N (2.85 to 3.03 Å long).", "For the three strongest lines, the sites with at least 15% of the kinetic energy are: Ga1 (34%), Ga2 (28%) and Mg2 (27%) in the A′ line at 210 cm⁻¹; Ga1 (35%) in the A′ line at 281 cm⁻¹; N1 (67%) and Mg2 (32%) in the A″ line at 568 cm⁻¹. An element's sites are numbered in the structure's order.", "With a least direct gap of only 2.49 eV in r²SCAN, the Raman strengths are rough, and in our test a gap of 1.2 eV gave ZnO the wrong strongest line. They grow fast as a gap narrows, so any error in the gap shows in them, and a laser of 2.33 eV that is near the real gap, or above it, gives other strengths, by resonance.", "Polar modes are given at their transverse frequencies, with only the Raman area that is scattered within about 15 cm⁻¹ of those. Their longitudinal and oblique waves scatter at other frequencies, up to 696 cm⁻¹, and are left out of the lines, the total and the shares."]}, "run_times": {"this_property": ["r²SCAN DFPT Γ-point phonons, permittivity and Born charges with their ground state (9 atoms, 144 k-points, further k-points of its own for the field's response): 33 s on 16 vCPUs (AMD EPYC).", "r²SCAN DFPT Raman tensors and χ⁽²⁾ with their ground state (9 atoms, 147 k-points, 324-point k-mesh for the density and further k-points of its own for the field's response): 2.0 min on 16 vCPUs (AMD EPYC).", "Together these used 40 vCPU-minutes."]}}